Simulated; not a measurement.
{"formula": "YPd15Sn4", "space_group": "P4/mmm", "property": "optical response and colour of a metal", "method": {"name": "r²SCAN", "program": "dft", "known_error": "In our tests on 21 metals, its reflectance near 633 nm missed the measured one by 4 percentage points in the median, but by 19 to 28 in copper, TiN and AuAl₂, and in an earlier test by 38 in VN."}, "notes": ["The spectrum is that of independent particles, without local fields or spin–orbit coupling. The free electrons' damping isn't calculated, but taken as 0.1 eV. The transitions between bands are smeared by 0.1 eV, and their lifetimes, which would smooth peaks and dips, are left out.", "A reflectance is a flat surface's at normal incidence, and the colour is that of its mirror reflection in daylight. They and ε are means over polarisations. The film is free-standing and has that mean ε, and the sunlight is AM1.5G. The sphere is far smaller than the wavelength, and a value for a range is a mean over photon energy.", "The lowest plasmon is taken as the first energy at which ε₁ rises through zero with an ε₂ under 2, or under 5 if that zero is sharp."], "values": {"unscreened_plasma_energy_of_free_electrons_eV": 2.19, "least_unscreened_plasma_energy_over_polarisations_eV": 1.61, "polarisation_of_plasmon_and_onset": "across c", "lowest_plasmon_eV": null, "interband_onset_eV": null, "reflectance_percent": {"450 nm": 59, "550 nm": 66, "633 nm": 65, "650 nm": 65}, "permittivity_at_633_nm": {"ε1": -7.0, "ε2": 32}, "interband_ε2": {"0.5 eV": 41, "0.75 eV": 51, "1 eV": 49, "1.25 eV": 41, "1.5 eV": 44, "2 eV": 31, "3 eV": 13, "5 eV": 6.8}, "plasmonic_quality_−ε1/ε2_at_633_nm": 0.22, "colour_CIELAB": {"L*": 84, "a*": -1, "b*": 5, "C*": 5}, "sunlight_absorbed_by_an_opaque_piece_percent": 37, "daylight_through_a_10_nm_film_percent": 17, "width_of_hyperbolic_range_eV": 0.0, "absorption_of_a_small_sphere_in_water_um2_per_um3": {"400 to 700 nm": 14, "700 to 1350 nm": 3.0}, "mean_interband_ε2_from_800_to_2500_nm": 46}, "structure": {"cell": {"a": 4.029, "c": 20.022}, "sites": [["Y", "1a", 0, 0, 0], ["Pd", "1c", 0.5, 0.5, 0], ["Pd", "2e", 0, 0.5, 0.5], ["Pd", "2h", 0.5, 0.5, 0.2032], ["Pd", "2h", 0.5, 0.5, 0.4007], ["Pd", "4i", 0, 0.5, 0.1049], ["Pd", "4i", 0, 0.5, 0.3017], ["Sn", "2g", 0, 0, 0.2029], ["Sn", "2g", 0, 0, 0.401]], "relaxed_in": "r²SCAN", "starting_structure": "a calculated one from the Alexandria database"}, "ground_state": {"method": "r²SCAN", "program": "dft", "energy_above_hull_meV_per_atom": 2, "magnetic_order": "none"}, "notes_on_the_results": {"notes": ["The free electrons' plasma energy is 2.19 eV (2.4 across c and 1.6 along c). The plasmon is given for light polarised across c, where the crystal conducts best. That polarisation's ε₁ first rises through zero at 0.32 eV, but with an ε₂ of 64 that is too damped to count as a plasmon. That polarisation has no plasmon up to 24 eV.", "Up to 8 eV, the mean ε₂ of the transitions between bands has a local peak of 58 at 0.8 eV. For light polarised across c, the ε₂ of the transitions between bands is already over 1 at 0.3 eV, the lowest energy that is looked at, so no onset is given.", "The absorption of a small sphere of it in water has no strong, clear peak between 0.5 and 5 eV, but rises to 70 μm² per μm³ by 5 eV. The sphere's plasmon needs ε₁ near −3.5 and a small ε₂."]}, "run_times": {"this_property": ["r²SCAN single point with independent-particle optics (20 atoms, 256 k-points, 128-point k-mesh for the optics, 348 bands, k·p interpolation between the k-points): 4.7 min on 16 vCPUs (Intel Xeon)."]}}